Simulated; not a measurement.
{"formula": "C10H10LiNO3", "space_group": "C2", "property": "relaxed structure and formation energy", "method": {"name": "r²SCAN+rVV10", "program": "dft", "known_error": "On molecular and organic crystals with hydrogen in our tests, none with a Hubbard U, it put 14 formation energies 0.1 eV per atom below their measured enthalpies, and made volumes 5% too small, on average. Its competing phases and elements may have used any of our builds. Put on one zero, their energies agreed within 0.13 meV per atom in nine of ten, but about one magnetic run in fifty ended in another state."}, "notes": ["The hull is built from a list of measured and predicted phases of these elements, in the same method. Most of those were relaxed by a learned potential and then loosely by DFT, which in a few left the potential's cell as it was.", "The formation energy leaves out zero-point energy, which matters with so much hydrogen, and in our tests those of compounds rich in N–H bonds lay 0.06 to 0.19 eV per atom below their measured enthalpies.", "An organic compound can lie far above the hull and still keep, since its bonds change only over high barriers.", "The groups are judged by their atoms' distances, and leave out bonds to metals.", "A label such as C1 counts that element's sites, in the structure's order.", "The formation energy is relative to bcc Li, graphite, O₂ molecules, N₂ molecules and H₂ molecules.", "Our list of phases has no other structure of this formula, so none was compared.", "The gap in r²SCAN+rVV10 is typically 20 to 30% too narrow, by our tests."], "values": {"formation_energy_eV_per_atom": -0.392, "energy_above_hull_meV_per_atom": 158, "cohesive_energy_eV_per_atom": 5.01, "band_gap_eV": 2.28, "gap_is_direct": false, "least_direct_gap_eV": 2.3, "density_g_per_cm3": 1.46, "volume_Å3_per_atom": 9.06, "magnetic_order": "none", "covalent_groups_of_non_metals_per_formula_unit": {"C10H10NO3": 1}, "dimensions_of_bonding": 2, "is_polar": true, "nearest_neighbours_Å": {"N–H": 1.03, "C–H": 1.08, "C–O": 1.25, "C–C": 1.37, "Li–O": 1.91}, "neighbours": {"Li": "4 O (2 at 1.91, 1 at 1.94 and 1 at 1.97 Å) [LiO₄ tetrahedron, angles 101 to 115°]", "C1": "3 H at 1.09 Å and 1 C at 1.52 Å", "C2": "1 H at 1.10 Å, 1 N at 1.46 Å and 2 C at 1.52 and 1.54 Å", "C3": "2 O at 1.25 and 1.26 Å (126° apart) and 1 C at 1.54 Å", "C4, C5, C7 and C8": "1 H at 1.08 to 1.09 Å and 2 C at 1.37 to 1.42 Å (C–C–C 119 to 121°)", "C6": "1 H at 1.09 Å, 1 N at 1.30 Å and 1 C at 1.42 Å (N–C–C 124°)", "C9": "3 C (1 at 1.41, 1 at 1.42 and 1 at 1.44 Å)", "C10": "1 O at 1.28 Å and 2 C at 1.42 and 1.44 Å", "O1 and O2": "1 C at 1.25 to 1.28 Å and 1 Li at 1.91 Å", "O3": "1 C at 1.26 Å and 2 Li at 1.94 and 1.97 Å", "N": "1 H at 1.03 Å and 2 C at 1.30 and 1.46 Å (C–N–C 127°)", "H1, H2, H3, H4, H5, H6, H8, H9 and H10": "1 C at 1.08 to 1.10 Å", "H7": "1 N at 1.03 Å, facing 1 O at 1.76 Å (N–H···O 137°)"}, "shortest_distances_of_other_pairs_Å": {"Li–Li": 3.1}, "lowest_mixture_of_other_formulas": [{"formula": "C", "share_of_atoms": 0.34}, {"formula": "NH3·H2O", "space_group": "Pbca", "share_of_atoms": 0.28, "formation_energy_eV_per_atom": -0.675}, {"formula": "CH4", "space_group": "I-43m", "share_of_atoms": 0.2, "formation_energy_eV_per_atom": -0.258, "structure_is_from": "the Materials Project"}, {"formula": "Li2CO3", "space_group": "C2/c", "share_of_atoms": 0.12, "formation_energy_eV_per_atom": -2.05, "structure_is_from": "the Materials Project"}, {"formula": "H2O", "space_group": "R-3", "share_of_atoms": 0.06, "formation_energy_eV_per_atom": -1.067, "structure_is_from": "the Materials Project"}], "energy_above_that_mixture_meV_per_atom": 158}, "structure": {"cell": {"a": 14.362, "b": 5.045, "c": 13.557, "beta": 112.73}, "sites": [["Li", "4c", 0.1913, 0.0058, 0.01], ["C", "4c", 0.0045, 0.2224, 0.7492], ["C", "4c", 0.0043, 0.3752, 0.1583], ["C", "4c", 0.0959, 0.5121, 0.9105], ["C", "4c", 0.127, 0.7083, 0.626], ["C", "4c", 0.1297, 0.524, 0.549], ["C", "4c", 0.154, 0.6041, 0.2873], ["C", "4c", 0.1943, 0.6949, 0.7305], ["C", "4c", 0.2018, 0.3278, 0.5792], ["C", "4c", 0.2271, 0.8093, 0.3145], ["C", "4c", 0.2297, 0.9953, 0.2347], ["O", "4c", 0.0952, 0.7571, 0.9217], ["O", "4c", 0.166, 0.9824, 0.138], ["O", "4c", 0.1716, 0.3619, 0.9506], ["N", "4c", 0.0844, 0.5733, 0.1921], ["H", "4c", 0.0219, 0.2341, 0.1064], ["H", "4c", 0.0239, 0.3532, 0.6958], ["H", "4c", 0.0637, 0.0756, 0.7824], ["H", "4c", 0.0652, 0.1162, 0.2963], ["H", "4c", 0.0709, 0.8655, 0.6022], ["H", "4c", 0.075, 0.5366, 0.4675], ["H", "4c", 0.0871, 0.7145, 0.1378], ["H", "4c", 0.1556, 0.4659, 0.3493], ["H", "4c", 0.1926, 0.8372, 0.7898], ["H", "4c", 0.2055, 0.1828, 0.5214]], "relaxed_in": "r²SCAN+rVV10", "before_relaxation": {"source": "a measured one from the Crystallography Open Database", "space_group": "C2", "cell": {"a": 14.561, "b": 5.103, "c": 14.153, "beta": 114.57}, "sites": [["Li", "4c", 0.1914, 0, 0.0107], ["C", "4c", 0.0034, 0.2278, 0.7523], ["C", "4c", 0.0043, 0.3657, 0.1581], ["C", "4c", 0.096, 0.4954, 0.9147], ["C", "4c", 0.1304, 0.7113, 0.6306], ["C", "4c", 0.1347, 0.53, 0.5554], ["C", "4c", 0.1532, 0.6097, 0.285], ["C", "4c", 0.1951, 0.6846, 0.734], ["C", "4c", 0.2063, 0.346, 0.5842], ["C", "4c", 0.2254, 0.8117, 0.3095], ["C", "4c", 0.2315, 0.982, 0.2332], ["O", "4c", 0.0956, 0.7432, 0.922], ["O", "4c", 0.1692, 0.9577, 0.1365], ["O", "4c", 0.1704, 0.3501, 0.9559], ["N", "4c", 0.0863, 0.5716, 0.1916], ["H", "4c", 0.0212, 0.2341, 0.1175], ["H", "4c", 0.0233, 0.3505, 0.7129], ["H", "4c", 0.0528, 0.0907, 0.7778], ["H", "4c", 0.061, 0.1537, 0.2913], ["H", "4c", 0.0837, 0.8475, 0.6097], ["H", "4c", 0.0878, 0.5407, 0.4866], ["H", "4c", 0.0886, 0.6727, 0.1439], ["H", "4c", 0.1537, 0.5003, 0.3378], ["H", "4c", 0.1907, 0.8005, 0.7826], ["H", "4c", 0.2118, 0.2373, 0.534]]}}, "measured": ["Measured at an unlisted temperature: a = 14.561 Å, b = 5.103 Å, c = 14.153 Å and β = 114.57° (Rajesh and Ray, Dalton transactions, 2014; COD 7031502). The relaxed volume is 5.3% smaller. In the measured cell, the relaxed fractional coordinates put every atom but H within 0.14 Å of its measured place, and every H within 0.35 Å. A measured place of H is often rough, above all where it was found with X-rays, which hardly see H and put it too near the atom that it is bonded to."], "notes_on_the_results": {"notes": ["DFT reaches this structure both by itself and after a learned potential has taken the relaxation's first steps. No distortion of lower symmetry was looked for, except any that an order of spins or orbitals brings, so the crystal may be unstable against one.", "Its volume ends 5% smaller than in the measured structure from which it began. The calculation leaves out thermal and zero-point expansion.", "Through its 4 O, Li shares corners with 2 Li (Li–O–Li 105°). That count leaves out C and N.", "The strongest bonds, judged by their lengths, form layers, and the shortest contact between those is H–H at 2.31 Å. Between atoms other than H it is C–C at 3.44 Å.", "No moments survive from a start with parallel spins.", "The band gap is indirect, from the zone-boundary point k = (0, 0, 0.5) to the zone-boundary point k = (1, 0, −0.5). The least direct gap lies at the zone-boundary point k = (0, 0, 0.5). Here k is in the reciprocal axes of the conventional cell."]}, "run_times": {"relaxation_and_ground_state": ["The learned potential PET-MAD, first guess at the structure, which DFT may not use (50 atoms): 17 s on 4 vCPUs (Intel Xeon).", "r²SCAN+rVV10 single point, 2 runs (50 atoms, 25 k-points, spin-polarised): 17 to 22 s each on 16 vCPUs (AMD EPYC).", "r²SCAN+rVV10 relaxation, 4 runs (50 atoms): from 26 s (25 k-points, 11 steps) to 41 s (25 k-points, 15 steps) on 16 vCPUs (AMD EPYC), summing to 2.0 min.", "r²SCAN+rVV10 single point with band energies, 3 runs (50 atoms, 25 k-points): from 13 s (bands at 20 k-points) to 27 s (bands at 78 k-points) on 16 vCPUs (AMD EPYC), summing to 61 s.", "Together these used 60 vCPU-minutes."]}}